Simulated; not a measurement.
{"subject": "Segregation of Cu in place of Si to the (112)[1-10] symmetric tilt boundary of MoSi2 (C11b)", "series": ["Guests in place of Si at the (112)[1-10] symmetric tilt boundary of MoSi2 (C11b), in which the guest changes", "Cu in place of Si at the grain boundaries of MoSi2 (C11b), in which the boundary changes"], "method": "Plane-wave PAW r²SCAN, at a cutoff of 450 eV, with no spin–orbit coupling, zero-point energy or entropy. The periodic cell has 168 sites and one guest for every 0.82 nm² of the boundary, 9.1 Å from its images. Its size is fixed, and its second boundary, whose atoms are held, is 14.1 Å away. The learned potential PET-MAD proposed forms at the boundary from 36 starts. r²SCAN relaxed 5 of those forms, mostly the likeliest to be lowest. The perfect crystal, in a cell of 81 sites, was searched likewise. Throughout, the perfect crystal included, the guest replaces one Si atom. It may prefer another sort of site, which isn't compared here. A guest beside a vacancy wasn't tried, and a large one may lie lower there. Relaxations ran to 0.015 eV/Å, looser than the program's default, on 5 k-points with a Gaussian smearing of 0.25 eV. Each energy is a single point on 24 k-points, at a smearing of 0.15 eV, with a search for lower electronic states, extrapolated to no smearing. In those the program solves a few k-points and interpolates to the rest, which isn't its default, and the search's trials take a coarser mesh. The other cells' meshes are about as dense. The other methods are such single points on r²SCAN's lowest structures, scaled to their own volume of MoSi2: PBEsol (360 eV, lengths × 0.9978) and RPBE (360 eV, lengths × 1.0101). Neighbours are an element's atoms up to 1.25 times as far as its nearest. A segregation energy is a form's energy less that of the guest's lowest form in the perfect crystal, so a negative one means that the boundary binds it. Whether the guest would dissolve or precipitate isn't tested.", "known_errors": "In our tests on 6 cases in conducting compounds, twice the area moved the lowest segregation energy by 0.03 eV on average (3% of the mean size, and at most 0.05 eV), and the change in the work of separation by 0.02 eV on average (2% of the mean size, and at most 0.03 eV). Harder searches on other potentials found a form over 0.05 eV lower, in the bulk or at the boundary, in 1 of 20 random cases, and on the faces in 1 of 20. The wider cells were of NiAl, RuAl and TiN, the searches were in those, ZrN and TaN, and neither had a silicide or an antisite. In MoSi2 and WSi2 a defect's energy can converge slowly with the cell's size. So a weak binding's sign may differ at a lower coverage. For Si sites at this twin the two cells' errors mostly cancel, so the perfect crystal's usual cell is kept. ", "lab_check": "Too few measurements could be compared to pass or fail our segregation energies in conducting compounds. Against the only one, a loosely measured free energy in NiAl, r²SCAN bound the guest too strongly, by 438% of the measured size.", "clean_boundary": {"method": "r²SCAN", "crystal": "C11b", "disorientation_deg": 60.05, "energy_J_m2": 1.623, "excess_volume_A": 0.39, "work_of_separation_J_m2": 3.45, "roomiest_hole_radius_A": 2.3, "roomiest_hole_radius_in_the_bulk_A": 1.73, "repeat_in_coincidence_cells": 1, "found_by": "A search of 1,605 trials on interatomic potentials, ranked by the learned PET-MAD, varied the grains' slide, the boundary's number of atoms and its repeat, at the crystal's composition. r²SCAN relaxed the lowest candidates, and this is the lowest of those that ended soundly, or the simplest that ties with it."}, "in_the_perfect_crystal": [{"form": "in place of Si", "r²SCAN": {"site_without_the_guest": {"neighbours": "9 Si at a mean 2.88 Å and 5 Mo at a mean 2.60 Å", "Voronoi_volume_A3": 13.4}, "guest_to_neighbours_A": {"Si": [2.51, 2.51, 2.51, 2.51, 2.53], "Mo": [2.65, 2.7, 2.7, 2.7, 2.7]}, "guest_Voronoi_volume_A3": 13.1, "largest_move_of_the_host_A": 0.1, "guest_Bader_charge_e": -0.18}}], "at_the_boundary": [{"form": "in place of Si, 1.1 Å from the plane", "such_places_per_nm2": 9.78, "r²SCAN": {"site_without_the_guest": {"neighbours": "4 Si at a mean 2.48 Å and 4 Mo at a mean 2.62 Å", "Voronoi_volume_A3": 13.9}, "guest_to_neighbours_A": {"Si": [2.17, 2.32, 2.5, 2.5], "Mo": [2.54, 2.59, 2.85, 2.85]}, "guest_Voronoi_volume_A3": 13.4, "largest_move_of_the_host_A": 0.15, "guest_Bader_charge_e": -0.42}}, {"form": "in place of Si, 1.3 Å from the plane (the roomiest site)", "such_places_per_nm2": 9.78, "r²SCAN": {"site_without_the_guest": {"neighbours": "5 Si at a mean 2.65 Å and 5 Mo at a mean 2.66 Å", "Voronoi_volume_A3": 14.5}, "guest_to_neighbours_A": {"Si": [2.43, 2.43, 2.48, 2.54, 2.66], "Mo": [2.68, 2.73, 2.73, 2.73, 2.86]}, "guest_Voronoi_volume_A3": 14.0, "largest_move_of_the_host_A": 0.18, "guest_Bader_charge_e": -0.25, "segregation_energy_eV": -0.34}}, {"form": "in place of Si, 3.6 Å from the plane (the tightest site)", "such_places_per_nm2": 9.78, "r²SCAN": {"site_without_the_guest": {"neighbours": "5 Si at a mean 2.57 Å and 5 Mo at a mean 2.60 Å", "Voronoi_volume_A3": 13.0}, "guest_to_neighbours_A": {"Si": [2.29, 2.45, 2.49, 2.56, 2.57], "Mo": [2.6, 2.68, 2.68, 2.69, 2.73]}, "guest_Voronoi_volume_A3": 12.7, "largest_move_of_the_host_A": 0.13, "guest_Bader_charge_e": -0.22, "segregation_energy_eV": -0.3}}, {"form": "in place of Si, 2.8 Å from the plane", "such_places_per_nm2": 9.78, "r²SCAN": {"site_without_the_guest": {"neighbours": "9 Si at a mean 2.86 Å and 5 Mo at a mean 2.64 Å", "Voronoi_volume_A3": 13.7}, "guest_to_neighbours_A": {"Si": [2.52, 2.56, 2.56, 2.57, 2.63, 2.82, 2.82], "Mo": [2.68, 2.69, 2.7, 2.76, 2.81]}, "guest_Voronoi_volume_A3": 13.4, "largest_move_of_the_host_A": 0.12, "guest_Bader_charge_e": -0.12, "segregation_energy_eV": -0.21}}], "cohesion": {"method": "The cell is parted at the weakest cut that was found for the clean boundary (others may be as weak) by 13 Å of vacuum, with a dipole correction, and relaxed. The change in the work of separation is the guest's energy on the faces less that in its lowest form at the boundary (Rice and Wang's measure), so a positive one strengthens it and a negative one embrittles it. This is ideal brittle parting, with no plasticity, and it matters only as far as the guest gathers there. r²SCAN relaxed 3 of the potential's forms on the faces.", "lab_check": "Too few measurements could be compared to pass or fail our changes to cohesion in conducting compounds. r²SCAN had the right sign for 0 of 2 guests that mechanical tests find to strengthen NiAl's boundaries, or for 2 of 2 with the guest left where the cut finds it. No other compound was checked.", "with_the_guest_in_its_lowest_form_on_or_just_under_either_face": {"form": "0.3 Å beyond the outermost plane of a face that ends in Si, with one Si site left empty on the other face", "r²SCAN": {"site_without_the_guest": {"neighbours": "1 Si at a mean 2.34 Å and 3 Mo at a mean 2.57 Å"}, "guest_to_neighbours_A": {"Si": [2.3, 2.42, 2.47, 2.84], "Mo": [2.61, 2.79]}, "largest_move_of_the_host_A": 0.3, "guest_Bader_charge_e": -0.1, "change_in_work_function_eV": -0.05, "segregation_energy_eV": -0.55}, "change_in_work_of_separation_eV_per_guest": {"r²SCAN": 0.13, "PBEsol": 0.1, "RPBE": -0.02}, "at_this_coverage": {"r²SCAN": {"J_m2": 0.03, "percent_of_the_clean_work": 0.7}}, "agreement": "In r²SCAN and PBEsol it raises the work of separation of the boundary. In RPBE the value is within 0.05 eV of zero. They span 0.15 eV, or 115% of the largest."}, "with_the_guest_left_where_that_cut_finds_it": "the same form"}, "structure": {"about": "The lowest form at the boundary, relaxed in r²SCAN, in Å, from the guest outwards. The boundary is normal to z.", "cell": [[9.056, 0.0, 0.0], [4.528, 9.035, 0.0], [0.0, 0.0, 28.2]], "atoms": "Cu 0.00 0.00 0.00; Si 0.00 -0.09 2.17; Si 0.00 0.05 -2.32; Si -2.18 1.22 -0.16; Si 2.18 1.22 -0.16; Mo 0.00 -2.31 -1.05; Mo 0.00 2.37 -1.06; Mo -2.34 -1.08 1.23; Mo 2.34 -1.08 1.23; Si -2.23 -1.07 -1.49; Si 2.23 -1.07 -1.49; Si -2.25 1.21 2.50; Si 2.25 1.21 2.50; Mo -2.27 1.17 -2.92; Mo 2.27 1.17 -2.92; Si -2.26 -3.27 -0.16; Si 2.26 -3.27 -0.16; Mo 0.00 2.26 3.37; Mo 0.00 -2.25 3.38; Si 0.00 -2.23 -3.56; Si 0.00 2.29 -3.57; Mo -2.26 3.45 1.19; Mo 2.26 3.45 1.19; Si -2.27 3.42 -1.56; Si 2.27 3.42 -1.56; Si 0.00 4.51 0.04; Si -4.53 -0.03 0.04; Si -2.26 -1.10 3.91; Si 2.26 -1.10 3.91; Si 0.00 0.01 4.67; Si -2.27 -3.29 2.51; Si 2.27 -3.29 2.51; Si -2.26 -1.08 -4.21; Si 2.26 -1.08 -4.21; Mo 0.00 0.04 -4.90; Mo -2.27 -3.35 -2.93; Mo 2.27 -3.35 -2.93; Si 0.00 4.45 2.30; Si 0.00 -4.48 -2.37; Si -4.53 -0.07 2.31; Si 4.53 0.02 -2.37; Mo -4.53 -2.23 -1.02; Mo 4.53 2.28 -1.03; Si -2.27 3.40 3.91; Si 2.27 3.40 3.91; Mo -2.26 1.15 5.28; Mo 2.26 1.15 5.28; Si -2.26 3.44 -4.22; Si 2.27 3.44 -4.22; Si -2.26 1.16 -5.52; Si 2.27 1.16 -5.52; Mo -4.53 -2.26 3.39; Mo 4.53 2.27 3.39; Si -4.53 -2.23 -3.56; Si 4.53 2.29 -3.56; Si 0.00 -2.24 5.91; Si 0.00 2.26 5.91; Si 4.53 4.46 0.04; Si 0.00 -4.50 4.72; Si 4.53 0.01 4.72; Si 0.00 -2.21 -6.21; Si 0.00 2.30 -6.21; Mo 0.00 -4.48 -4.92; Mo -2.26 -3.37 5.28; Mo 2.27 -3.37 5.28; Mo 4.53 0.04 -4.92; Si 4.53 4.46 2.30; Si -4.53 -4.49 -2.38; Si -2.26 -3.35 -5.52; Si 2.27 -3.35 -5.52; Si -2.26 -1.10 6.58; Si 2.26 -1.10 6.58; Mo 0.00 0.02 7.26; Mo -2.26 -1.09 -6.84; Mo 2.26 -1.09 -6.84; Si 0.00 0.03 -7.50; Si -2.26 3.42 6.58; Si 2.26 3.42 6.58; Si -4.53 -2.25 5.92; Si 4.53 2.27 5.92; Si -4.53 -4.51 4.72; Mo -2.26 3.43 -6.84; Mo 2.27 3.43 -6.84; Si -4.53 -2.21 -6.21; Si 4.53 2.30 -6.21; Mo -4.53 -4.48 -4.92; Si -2.26 1.14 7.87; Si 2.26 1.14 7.87; Mo 0.00 -4.50 7.27; Mo 4.53 0.02 7.27; Si -2.26 1.17 -8.18; Si 2.27 1.17 -8.18; Si 0.00 -4.49 -7.51; Si 4.53 0.03 -7.51; Si 0.00 -2.22 8.56; Si -2.26 -3.37 7.88; Si 2.26 -3.37 7.88; Si 0.00 2.29 8.57; Mo 0.00 -2.22 -8.83; Si -2.26 -3.34 -8.18; Si 2.27 -3.34 -8.18; Mo 0.00 2.30 -8.83; Mo -2.26 -1.10 9.19; Mo 2.27 -1.10 9.19; Mo -4.53 -4.50 7.27; Si -2.26 -1.09 -9.36; Si 2.27 -1.09 -9.36; Si -4.53 -4.49 -7.51; Si 0.00 0.02 9.86; Si -4.53 -2.23 8.57; Si 4.53 2.29 8.57; Mo -2.26 3.41 9.19; Mo 2.27 3.41 9.19; Si 0.00 0.03 -10.17; Mo -4.53 -2.22 -8.83; Mo 4.53 2.30 -8.84; Si -2.26 3.43 -9.37; Si 2.27 3.43 -9.37; Si -2.26 1.17 10.53; Si 2.27 1.17 10.53; Si 0.00 -4.50 9.86; Si 4.53 0.02 9.86; Mo -2.26 1.17 -10.72; Mo 2.27 1.17 -10.72; Si 0.00 -4.48 -10.17; Si 4.53 0.03 -10.17; Si -2.26 -3.35 10.53; Si 2.27 -3.35 10.53; Mo 0.00 -2.23 11.19; Mo 0.00 2.29 11.19; Mo -2.26 -3.35 -10.72; Mo 2.27 -3.35 -10.72; Si -4.53 -4.50 9.86; Si 0.00 2.21 -11.58; Si 0.00 -2.31 -11.58; Si -2.26 -1.09 11.72; Si 2.27 -1.09 11.72; Si -4.53 -4.48 -10.17; Si -2.26 -1.03 -11.79; Si 2.27 -1.03 -11.79; Mo -4.53 -2.23 11.19; Mo 4.53 2.29 11.19; Si -2.26 3.42 11.72; Si 2.27 3.42 11.72; Si -2.26 3.49 -11.79; Si 2.27 3.49 -11.79; Si 0.00 0.03 12.53; Si 4.53 2.21 -11.58; Si -4.53 -2.31 -11.58; Mo 0.00 -0.01 -12.92; Si 0.00 -4.49 12.53; Mo -2.26 1.16 13.08; Mo 2.27 1.16 13.08; Si 4.53 0.03 12.53; Mo 0.00 4.51 -12.92; Mo -2.26 -3.35 13.08; Mo 2.27 -3.35 13.08; Mo -4.53 -0.01 -12.92; Si -4.53 -4.49 12.53; Si 0.00 2.21 13.93; Si 0.00 -2.31 13.93; Si -2.26 -1.03 -14.05; Si 2.27 -1.03 -14.05; Mo 4.53 4.51 -12.92; Si -2.26 3.49 -14.05; Si 2.27 3.49 -14.05; Si 4.53 2.21 13.93; Si -4.53 -2.31 13.93"}, "run_times": ["relaxations with the learned potential PET-MAD, which propose the guest's sites, 3 runs (81 to 168 atoms): 44 to 292 s each on 16 vCPUs (AMD EPYC).", "r²SCAN relaxation, 15 runs (81 to 168 atoms): 59 to 685 s each on 8 vCPUs (AMD EPYC, Intel Xeon).", "r²SCAN single point, with a search for lower electronic states, in the DFT code, 2 runs (81 atoms): 302 to 313 s each on 8 vCPUs (AMD EPYC).", "PBEsol stresses of the perfect crystal, for its lattice, in the DFT code (3 atoms): 20 s on 16 vCPUs (AMD EPYC).", "PBEsol single point, with a search for lower electronic states, in the DFT code, 2 runs (81 atoms): 150 to 156 s each on 8 vCPUs (AMD EPYC).", "RPBE stresses of the perfect crystal, for its lattice, in the DFT code (3 atoms): 19 s on 16 vCPUs (AMD EPYC).", "RPBE single point, with a search for lower electronic states, in the DFT code, 2 runs (81 atoms): 116 to 159 s each on 8 vCPUs (AMD EPYC).", "r²SCAN single point, with a search for lower electronic states, in the DFT code, 5 runs (168 atoms): 41 to 67 s each on one H200.", "r²SCAN single point, with a search for lower electronic states, in the DFT code, 2 runs (168 atoms): 44 to 58 s each on one H100.", "PBEsol single point, with a search for lower electronic states, in the DFT code, 2 runs (168 atoms): 23 to 26 s each on one H100.", "RPBE single point, with a search for lower electronic states, in the DFT code, 2 runs (168 atoms): 29 to 33 s each on one H100.", "RPBE single point, with a search for lower electronic states, in the DFT code, 2 runs (168 atoms): 25 to 39 s each on one H200.", "PBEsol single point, with a search for lower electronic states, in the DFT code, 2 runs (168 atoms): 26 to 29 s each on one H200."]}